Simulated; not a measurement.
{"material": "amorphous SiO₂/largely crystalline HfO₂ with an oxide layer of 50% Nd and 50% Sc, at 3.6×10¹⁴ cations/cm²", "family": "thinner and thicker dipole layers between amorphous silica and largely crystalline hafnia", "design": {"dopant": "Sc", "codopant": "Nd", "share": 50, "cations": 4}, "added_cations_1e14_per_cm2": {"Nd": 1.81, "Sc": 1.81}, "method": "Learned potentials made this structure. NEP89 quenched the two films, and PET-MAD relaxed them, and then, with every mass set to 25 u, melted the middle of the stack at 5000 K, held it at 3200 K for 4.5 ps, cooled it to 1400 K in 9 ps and then to 100 K, and relaxed it. r²SCAN in our DFT code at 500 eV (PAW, Γ point, dipole correction) then relaxed it for up to 12 steps, towards 0.12 eV/Å. Atoms tagged 0 stayed where the potentials put them, and those tagged 2 moved as one body. The undoped stacks' and crystalline oxides' values were calculated beforehand in our DFT code, with the same PAW files. A threshold shift is the vacuum step of a blank, which is the same stack with a layer of HfO₂, less this stack's. The learned potential is poor for open 4f shells, so it melted La in place of Nd, and only the DFT relaxation tells the two apart. There Nd is trivalent, with its 4f electrons held in the core, so their levels are left out of the gap. The blank's layer has as many cations as this one. What HSE06 adds to the blank is taken from a blank with eight. No cell was tested for whether bonds still join the silica to the hafnia.", "check_against_measurements": "At this dose the method failed its check. With La, Al and Y, mean shifts from the blank were 0.165 V off, where predicting no shift gives 0.166, though the three came out in the measured order. From the stack with no layer, which wasn't the check's zero, they were 0.05 V off. The measured values were interpolated or scaled from other doses, and the other elements and quantities are unchecked at this one. No measured shift was compared for Nd. Measured with Sc alone, in other stacks: −0.05 V for a whole film of its oxide, with fixed charge taken out (Adachi et al., ECS Transactions 11(4), 157, 2007).", "limits": "There is no silicon channel, gate metal or fixed charge, and the layer was put at the interface by hand. The potentials have no explicit long-range electrostatics. PET-MAD's energies favour large dipoles more than r²SCAN's do, so it probably exaggerates differences between layers. The slab's free faces can set its gap. The melt's height is fixed by an assumed volume for each oxide, which the added thickness mostly repeats.", "note": "This is one small glass. Its step scatters from glass to glass by 0.6 to 1.2 V, depending on the layer, so only the mean of many is a prediction. A state's shares are as our DFT code divides it among the atoms, and another division would give other shares.", "caution": "Some of these results are doubtful; see the notes after them.", "zero_of_the_shifts": "The blank only adds HfO₂ to HfO₂, which should shift nothing, yet its vacuum step lies 0.21 ± 0.05 V from that of the stack with no layer, for an unknown cause. So the zero of these shifts is unsure by about that much, and those from the blank were mostly more negative than the measured ones.", "threshold_shift_of_all_cells_V": {"mean": -0.239, "standard_error": 0.07, "cells": 127, "mean_from_the_stack_with_no_layer": -0.028}, "r2SCAN": {"vacuum_step_hafnia_less_silica_eV": -0.466, "slab_gap_eV": 3.372, "highest_filled_state_shares": {"Si": 0.0, "O": 0.95, "Hf": 0.05, "Sc": 0.0, "Nd": 0.0}, "lowest_empty_state_shares": {"Si": 0.0, "O": 0.46, "Hf": 0.53, "Sc": 0.01, "Nd": 0.0}, "threshold_shift_V": -1.703, "largest_force_left_eV_per_angstrom": 0.11, "dopants": {"Nd": {"effective_coordination_number": 5.3, "oxygen_bond_angstrom": 2.42, "share_of_its_oxygens_on_Si": 0.36, "share_of_its_oxygens_on_Hf": 0.57}, "Sc": {"effective_coordination_number": 4.58, "oxygen_bond_angstrom": 2.055, "share_of_its_oxygens_on_Si": 0.1, "share_of_its_oxygens_on_Hf": 0.8}}, "Si_O_Si_bridges": 46, "oxygens_on_one_Si": 5, "O_O_bonds": 0}, "structure_from_the_learned_potentials": {"cell_angstrom": [10.5, 10.5, 28.0], "elements": "Si Si O O Si O Si O Si Si O O O O O O Si O O Si O O Si O O O O O Si O O O O Si O O Si Si O O Si O Si Si O O Si Si O O O O O O Si O O O O O O O Si O O Si O Si Si O O Si O O O O O O Hf O Hf O O O Hf O O O O O O O Hf O O Hf O O O Hf O Hf Hf Hf Hf O Hf O Hf Hf O Hf O O O O O Hf O O Hf Hf O O Hf Hf O O O O O O O O O Hf Hf O O O Hf O Hf Hf O Sc O Sc Nd Nd O O O O", "tags": "0101000011100001110111100100111111100110000111000101011000111001111011102221111221112111112212221111212212212112212121122121211112111222112111121111111111", "positions_angstrom": [[4.026, 0.804, 6.137], [7.732, 3.749, 11.971], [7.85, 9.579, 5.291], [7.68, 6.822, 9.891], [6.425, 9.243, 6.048], [7.815, 1.216, 8.504], [9.622, 6.257, 5.966], [5.628, 2.714, 8.784], [4.796, 7.79, 10.693], [2.916, 2.397, 10.73], [1.237, 5.352, 11.576], [0.784, 2.546, 5.446], [5.471, 4.987, 5.497], [0.204, 5.222, 5.265], [9.85, 6.064, 7.584], [5.296, 7.638, 9.16], [6.826, 1.932, 9.596], [1.892, 9.893, 9.515], [6.724, 6.075, 7.558], [6.384, 6.453, 9.042], [10.185, 4.531, 9.693], [3.662, 3.8, 10.306], [10.158, 5.004, 11.26], [9.876, 7.841, 5.619], [8.093, 5.905, 5.456], [4.385, 9.322, 10.873], [2.8, 4.302, 5.385], [1.184, 4.244, 7.458], [7.757, 6.818, 11.532], [6.299, 0.735, 10.551], [1.537, 6.299, 9.176], [2.166, 1.942, 9.375], [6.719, 3.073, 13.019], [4.735, 4.019, 9.062], [5.672, 5.146, 9.718], [3.598, 0.368, 7.67], [8.024, 10.09, 8.414], [1.959, 6.563, 10.733], [9.398, 6.383, 11.566], [4.524, 2.376, 5.981], [1.084, 0.961, 5.749], [5.212, 10.276, 5.664], [9.383, 9.387, 5.86], [8.716, 9.691, 11.454], [9.382, 3.844, 12.132], [4.049, 1.38, 11.182], [1.238, 4.073, 5.846], [2.177, 0.593, 8.459], [4.113, 4.438, 7.638], [3.758, 9.634, 16.227], [6.049, 7.687, 5.65], [3.587, 6.661, 10.817], [2.629, 0.649, 5.268], [8.102, 9.559, 9.943], [5.073, 0.182, 11.457], [6.734, 9.429, 7.65], [9.28, 9.691, 7.466], [1.032, 0.646, 7.337], [7.538, 3.066, 10.506], [2.076, 2.557, 12.101], [1.521, 7.98, 11.32], [10.432, 10.447, 5.167], [4.257, 4.004, 6.08], [8.541, 0.429, 12.473], [8.12, 8.349, 12.292], [1.337, 9.543, 11.005], [10.267, 9.732, 11.075], [0.467, 5.274, 8.478], [2.012, 1.234, 13.154], [5.909, 7.253, 11.752], [2.005, 10.419, 12.176], [6.55, 6.152, 5.963], [5.591, 9.826, 22.021], [8.056, 8.406, 20.678], [3.041, 9.949, 22.134], [4.827, 7.026, 17.523], [3.738, 1.32, 18.164], [0.254, 1.22, 20.109], [9.142, 1.067, 14.291], [0.064, 9.977, 22.177], [9.892, 1.403, 21.824], [8.711, 3.035, 14.849], [0.361, 8.26, 20.202], [7.729, 2.414, 18.527], [9.659, 4.74, 21.691], [2.95, 6.219, 13.418], [10.282, 1.065, 16.547], [1.046, 2.831, 18.448], [7.15, 4.699, 16.301], [0.35, 4.854, 20.012], [3.152, 6.607, 22.062], [8.081, 4.554, 20.507], [5.579, 1.589, 18.083], [0.656, 3.066, 21.97], [8.525, 6.432, 22.152], [6.812, 10.011, 20.451], [4.943, 4.38, 14.891], [0.632, 1.417, 13.951], [5.659, 4.929, 20.064], [9.046, 4.831, 15.587], [5.62, 1.35, 20.215], [6.441, 8.14, 17.766], [4.296, 8.289, 21.572], [1.985, 3.062, 20.445], [7.27, 4.425, 18.321], [2.808, 8.316, 20.158], [1.697, 10.012, 20.528], [8.456, 8.251, 16.818], [4.347, 1.103, 21.825], [2.754, 8.2, 17.254], [3.043, 6.564, 16.001], [9.718, 8.082, 21.729], [0.465, 6.492, 22.033], [5.445, 3.67, 17.834], [2.886, 4.854, 20.217], [9.198, 10.349, 18.519], [5.873, 1.793, 22.833], [4.358, 5.104, 16.633], [0.534, 5.215, 15.765], [8.743, 3.012, 22.533], [7.022, 6.381, 20.634], [0.977, 4.787, 17.756], [8.131, 0.922, 21.103], [9.384, 4.357, 17.596], [4.415, 4.99, 21.726], [9.662, 1.734, 18.347], [7.213, 0.791, 14.939], [7.382, 6.486, 18.602], [6.396, 10.136, 18.341], [3.572, 3.067, 21.895], [1.498, 9.73, 18.145], [5.418, 10.373, 12.981], [3.233, 1.115, 14.215], [5.644, 6.819, 22.008], [2.826, 1.198, 20.303], [1.779, 6.516, 20.464], [8.061, 8.328, 14.831], [9.54, 9.648, 14.916], [6.104, 4.345, 22.512], [5.646, 8.239, 19.874], [5.196, 10.446, 14.956], [1.726, 6.556, 18.36], [10.186, 9.493, 17.0], [6.933, 2.86, 21.593], [2.732, 4.049, 16.97], [6.543, 2.929, 15.02], [7.222, 5.317, 12.102], [1.618, 6.651, 14.732], [4.61, 5.126, 12.686], [2.401, 1.498, 16.514], [5.197, 1.668, 16.022], [8.653, 6.494, 14.548], [1.118, 8.247, 16.035], [6.223, 8.699, 15.567]]}, "structure_after_r2SCAN": {"cell_angstrom": [10.5, 10.5, 28.0], "elements": "Si Si O O Si O Si O Si Si O O O O O O Si O O Si O O Si O O O O O Si O O O O Si O O Si Si O O Si O Si Si O O Si Si O O O O O O Si O O O O O O O Si O O Si O Si Si O O Si O O O O O O Hf O Hf O O O Hf O O O O O O O Hf O O Hf O O O Hf O Hf Hf Hf Hf O Hf O Hf Hf O Hf O O O O O Hf O O Hf Hf O O Hf Hf O O O O O O O O O Hf Hf O O O Hf O Hf Hf O Sc O Sc Nd Nd O O O O", "tags": "0101000011100001110111100100111111100110000111000101011000111001111011102221111221112111112212221111212212212112212121122121211112111222112111121111111111", "positions_angstrom": [[4.026, 0.804, 6.137], [7.751, 3.768, 11.91], [7.85, 9.579, 5.291], [7.714, 6.828, 9.862], [6.425, 9.243, 6.048], [7.815, 1.216, 8.504], [9.622, 6.257, 5.966], [5.628, 2.714, 8.784], [4.798, 7.813, 10.633], [2.928, 2.417, 10.69], [1.254, 5.33, 11.559], [0.784, 2.546, 5.446], [5.471, 4.987, 5.497], [0.204, 5.222, 5.265], [9.85, 6.064, 7.584], [5.328, 7.653, 9.114], [6.843, 1.954, 9.58], [1.901, 9.89, 9.501], [6.724, 6.075, 7.558], [6.404, 6.463, 9.038], [10.192, 4.502, 9.677], [3.686, 3.824, 10.303], [10.185, 4.997, 11.233], [9.876, 7.841, 5.619], [8.093, 5.905, 5.456], [4.385, 9.345, 10.797], [2.8, 4.302, 5.385], [1.184, 4.244, 7.458], [7.816, 6.829, 11.495], [6.315, 0.764, 10.532], [1.518, 6.303, 9.186], [2.181, 1.964, 9.335], [6.7, 3.076, 12.902], [4.754, 4.031, 9.055], [5.692, 5.154, 9.719], [3.598, 0.368, 7.67], [8.024, 10.09, 8.414], [1.982, 6.558, 10.744], [9.445, 6.396, 11.519], [4.524, 2.376, 5.981], [1.084, 0.961, 5.749], [5.212, 10.276, 5.664], [9.383, 9.387, 5.86], [8.727, 9.696, 11.412], [9.391, 3.86, 12.114], [4.048, 1.391, 11.141], [1.238, 4.073, 5.846], [2.177, 0.593, 8.459], [4.113, 4.438, 7.638], [3.842, 9.706, 16.13], [6.049, 7.687, 5.65], [3.607, 6.671, 10.704], [2.629, 0.649, 5.268], [8.077, 9.544, 9.927], [5.075, 0.193, 11.396], [6.734, 9.429, 7.65], [9.28, 9.691, 7.466], [1.032, 0.646, 7.337], [7.586, 3.104, 10.436], [2.064, 2.582, 12.03], [1.555, 7.98, 11.332], [10.432, 10.447, 5.167], [4.257, 4.004, 6.08], [8.56, 0.454, 12.393], [8.13, 8.354, 12.249], [1.34, 9.532, 10.984], [10.267, 9.695, 11.006], [0.467, 5.274, 8.478], [2.006, 1.273, 13.084], [5.905, 7.263, 11.696], [1.984, 10.433, 12.145], [6.55, 6.152, 5.963], [5.728, 9.873, 21.822], [8.194, 8.453, 20.48], [3.178, 9.996, 21.935], [4.892, 7.075, 17.388], [3.853, 1.437, 18.021], [0.388, 1.29, 19.916], [9.175, 1.098, 14.21], [0.201, 10.024, 21.978], [10.03, 1.45, 21.626], [8.715, 3.06, 14.73], [0.492, 8.291, 20.002], [7.838, 2.474, 18.338], [9.797, 4.787, 21.493], [3.029, 6.302, 13.223], [10.39, 1.097, 16.384], [1.157, 2.87, 18.224], [7.236, 4.816, 16.116], [0.49, 4.89, 19.808], [3.289, 6.654, 21.863], [8.218, 4.602, 20.309], [5.684, 1.644, 17.902], [0.793, 3.113, 21.772], [8.662, 6.479, 21.953], [6.949, 10.058, 20.252], [5.025, 4.48, 14.699], [0.629, 1.498, 13.854], [5.801, 4.952, 19.852], [9.129, 4.868, 15.405], [5.757, 1.397, 20.017], [6.519, 8.185, 17.601], [4.433, 8.336, 21.374], [2.123, 3.109, 20.246], [7.369, 4.482, 18.13], [2.946, 8.363, 19.96], [1.834, 10.059, 20.329], [8.552, 8.308, 16.686], [4.485, 1.15, 21.626], [2.846, 8.235, 17.11], [3.148, 6.638, 15.805], [9.855, 8.129, 21.53], [0.602, 6.539, 21.834], [5.557, 3.721, 17.592], [3.023, 4.901, 20.019], [9.308, 10.406, 18.368], [6.01, 1.84, 22.634], [4.428, 5.178, 16.449], [0.618, 5.283, 15.568], [8.88, 3.059, 22.334], [7.159, 6.428, 20.436], [1.068, 4.827, 17.551], [8.268, 0.969, 20.904], [9.483, 4.417, 17.4], [4.552, 5.037, 21.528], [9.769, 1.78, 18.173], [7.274, 0.769, 14.881], [7.488, 6.538, 18.408], [6.499, 10.189, 18.143], [3.709, 3.114, 21.697], [1.614, 9.802, 17.992], [5.439, 10.352, 12.902], [3.23, 1.165, 14.127], [5.781, 6.866, 21.81], [2.963, 1.245, 20.105], [1.916, 6.563, 20.265], [8.138, 8.376, 14.718], [9.632, 9.676, 14.772], [6.241, 4.392, 22.314], [5.766, 8.295, 19.681], [5.269, 10.456, 14.865], [1.838, 6.586, 18.165], [10.289, 9.534, 16.846], [7.07, 2.906, 21.395], [2.82, 4.081, 16.739], [6.562, 3.014, 14.915], [7.254, 5.343, 12.064], [1.712, 6.723, 14.542], [4.716, 5.18, 12.521], [2.49, 1.554, 16.386], [5.229, 1.722, 15.843], [8.733, 6.556, 14.412], [1.212, 8.304, 15.883], [6.286, 8.692, 15.442]]}, "notes_on_the_results": {"known_limit": "Where our DFT code holds a lanthanide's 4f shell in the core, it uses pslibrary's PAW files with an added f projector. That projector was set by agreement with VASP, so a repeat in VASP isn't wholly independent. "}, "run_times": ["melt and quench of 2 cells with the learned potential PET-MAD, 64 runs (154 atoms): 2,997 to 4,966 s each on 4 vCPUs (AMD EPYC, Intel Xeon).", "r²SCAN relaxation in our DFT code, 128 runs (154 atoms): 98 to 805 s each on 16 vCPUs (AMD EPYC, Intel Xeon).", "HSE06 single point in our DFT code, 4 runs (154 atoms): 372 to 585 s each on 16 vCPUs (AMD EPYC)."]}